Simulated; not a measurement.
{"formula": "SmNbO4", "space_group": "C2/c", "property": "lattice thermal conductivity", "of": {"temperature_K": 600}, "method": {"name": "the phonons' Boltzmann equation with three-phonon, four-phonon and isotope scattering, and wave-like tunnelling between branches, on forces from r²SCAN", "program": "Our DFT code, phono3py 4.13 and FourPhonon 1.3, with our own scripts for the force constants", "known_error": "In our test of r²SCAN near 300 K on 7 crystals with such strongly damped phonons, it was typically a factor of 1.4 from the measured value, and mostly too low."}, "notes": ["The crystal is taken as perfectly ordered, and any mixing of its elements on one kind of site, as in a solid solution, would usually lower the conductivity, and greatly if their masses differ widely.", "The conductivity is a mean over directions, for the perfect lattice as it is at 0 K, whether or not that survives to this temperature.", "The force constants were fitted to the forces in 118 randomly displaced supercells, with Born charges found by perturbation theory in our DFT code with r²SCAN.", "The strongest bonds set the cubic forces' share, which says little of a loosely held atom.", "The carriers' medians are weighted by the heat that each mode carries, and that of the free path needn't be the product of the other two. These medians follow whichever modes still carry the heat, so more scattering can raise them.", "Branches are counted from the lowest at each wavevector.", "The phonons' mesh has 770 wavevectors, and a listed mode's share of the heat is that of all its equivalent wavevectors together. The modes nearest Γ also stand for the longer waves that the mesh misses, so their shares, and those of the lowest frequencies, depend on the mesh. The four-phonon rates are sampled at random, so the lifetime and share of a mode that is scattered mostly that way can be far off.", "Tunnelling between branches is in the conductivity, and is left out of the shares of the heat and of the medians.", "The 4f levels of Sm, which scatter phonons and hold heat in a real crystal, are left out.", "An element's sites are numbered in the order in which the structure lists them.", "Wavevectors q are in the reciprocal axes of the conventional cell.", "Our tests of these vibrations against measurement had no crystal with a partly filled 4f shell in the core.", "The remaining notes are on the crystal's structure and ground state.", "Sm is calculated as trivalent, with its 4f electrons held in the core, so their moment and levels are left out. Its PAW file is pslibrary's, regenerated with an added f projector that was set by agreement with VASP.", "Sm's empty 4f level may really lie below the conduction band, and narrow the gap.", "The gap in r²SCAN is usually too narrow, unless a real 4f level lies inside it."], "caution": "Some of these results are doubtful; see the notes after them.", "values": {"conductivity_W_per_m_K": 2.3, "conductivity_by_axis_W_per_m_K": {"a": 2.5, "b": 2.0, "c": 2.5}, "isotopically_pure_conductivity_W_per_m_K": 2.3, "conductivity_in_100_nm_grains_W_per_m_K": 2.1, "conductivity_by_axis_within_one_100_nm_grain_W_per_m_K": {"a": 2.2, "b": 1.8, "c": 2.3}, "frequency_below_which_heat_is_carried_in_100_nm_grains_cm-1": {"50%": 84, "90%": 414}, "percent_of_heat_by_the_lowest_three_branches_in_100_nm_grains": 60, "lattice_thermal_diffusivity_mm2_per_s": 0.78, "isochoric_heat_capacity_MJ_per_m3_K": 2.96, "heat_carriers": {"median_free_path_nm": 5.4, "median_speed_km_per_s": 2.9, "median_lifetime_ps": 1.8, "percent_of_heat_capacity_that_carries_half_the_heat": 1.3}, "frequency_below_which_heat_is_carried_cm-1": {"50%": 73, "90%": 390}, "percent_of_heat_by_frequency_cm-1": {"0 to 100": 62, "100 to 200": 18, "200 to 300": 5, "300 to 400": 6, "400 to 500": 3, "500 to 600": 0, "600 to 700": 3, "over 700": 3}, "percent_of_heat_by_branch": {"1": 15, "2": 28, "3": 22, "4": 2, "5": 2, "6": 3, "7 to 36": 28}, "modes_that_carry_the_most_heat": [{"branch": 3, "at": "q = (1/7, 0, 0)", "equivalent_wavevectors": 2, "frequency_cm-1": 56, "speed_km_per_s": 6.2, "lifetime_ps": 11, "percent_of_heat": 3.3}, {"branch": 3, "at": "q = (0, 0, 1/11)", "equivalent_wavevectors": 2, "frequency_cm-1": 50, "speed_km_per_s": 6.2, "lifetime_ps": 8.1, "percent_of_heat": 2.6}, {"branch": 2, "at": "q = (1/7, 0, −1/11)", "equivalent_wavevectors": 2, "frequency_cm-1": 27, "speed_km_per_s": 3.8, "lifetime_ps": 24, "percent_of_heat": 2.5}, {"branch": 3, "at": "q = (1/7, 1/5, 0)", "equivalent_wavevectors": 4, "frequency_cm-1": 62, "speed_km_per_s": 5.7, "lifetime_ps": 5.6, "percent_of_heat": 2.3}, {"branch": 3, "at": "q = (0, 1/5, 0)", "equivalent_wavevectors": 2, "frequency_cm-1": 34, "speed_km_per_s": 5.6, "lifetime_ps": 11, "percent_of_heat": 2.2}, {"branch": 3, "at": "q = (0, 1/5, 1/11)", "equivalent_wavevectors": 4, "frequency_cm-1": 58, "speed_km_per_s": 5.6, "lifetime_ps": 4.5, "percent_of_heat": 1.9}, {"branch": 2, "at": "q = (1/7, 1/5, −1/11)", "equivalent_wavevectors": 4, "frequency_cm-1": 32, "speed_km_per_s": 3.5, "lifetime_ps": 12, "percent_of_heat": 1.8}, {"branch": 2, "at": "q = (0, 0, 1/11)", "equivalent_wavevectors": 2, "frequency_cm-1": 24, "speed_km_per_s": 3.8, "lifetime_ps": 14, "percent_of_heat": 1.7}], "heat_capacity_weighted_anharmonic_linewidth_percent_of_frequency": 5.6, "cubic_forces_at_classical_thermal_displacements_percent_of_harmonic": 20, "four_phonon_percent_of_heat_carrying_phonons_scattering": 19, "tunnelling_percent_of_conductivity": 26}, "structure": {"cell": {"a": 7.204, "b": 11.203, "c": 5.151, "beta": 131.66}, "sites": [["Sm", "4e", 0, 0.1285, 0.25], ["Nb", "4e", 0, 0.6075, 0.25], ["O", "8f", 0.1553, 0.2916, 0.6604], ["O", "8f", 0.2437, 0.4671, 0.1927]], "relaxed_in": "r²SCAN", "starting_structure": "a calculated one from the Materials Project"}, "ground_state": {"method": "r²SCAN", "program": "our DFT code", "energy_above_hull_meV_per_atom": 0, "magnetic_order_without_4f_moments": "none"}, "notes_on_the_results": {"notes": ["The conductivity would be 19% higher without four-phonon scattering, and 1% lower in the relaxation-time approximation.", "Our own correction for the longest sound waves, which phono3py's mesh samples poorly, gives 9% of the conductivity.", "The grains' walls are taken to scatter every phonon. The conductivity in grains includes 0.59 W/(m K) of tunnelling, which was calculated again with the walls' scattering added to the modes' widths. The values by axis within one grain include tunnelling.", "Tunnelling isn't calculated again for the mean values without four-phonon scattering and with one isotope of each element, but is held at 0.59 W/(m K).", "By the fitted force constants, the lowest optical mode at Γ is 117 cm⁻¹, moving the atoms mostly along b, with 49% of its kinetic energy on Nb, 32% on Sm and 19% on O (13% on O2); and the lowest mode of the waves that double the cell, at q = (1/2, 1/2, 0), is 60 cm⁻¹, with 51% of its kinetic energy on Sm, 26% on Nb and 23% on O (17% on O2). A mode can be low because its atoms are heavy, so these shares needn't show which atom is held most loosely.", "At 600 K its phonons are strongly damped. Heat then also shifts their frequencies, which is left out, and can change the value by a third or more.", "A separate calculation of its harmonic spectrum, by frozen waves, found no imaginary mode at its own wavevectors."]}, "run_times": {"this_property": ["Drawing of randomly displaced supercells: 2 s on 4 vCPUs (AMD EPYC).", "Our DFT code, r²SCAN single point, 88 runs: from 10 s (36 atoms, 4 k-points) to 37 s (48 atoms, 2×2×2 k-mesh) on 4 vCPUs, summing to 34 min.", "Our DFT code, r²SCAN single point, 34 runs: from 9 s (60 atoms, 6 k-points) to 25 s (60 atoms, 12 k-points) on 16 vCPUs (AMD EPYC), summing to 7.4 min.", "Our DFT code, r²SCAN DFPT permittivity and Born charges with their ground state (12 atoms, 60 k-points, 72-point k-mesh for the field's response in a reduced basis, 192-point k-mesh for the sum of the electric susceptibility): 92 s on 16 vCPUs (AMD EPYC).", "phono3py and FourPhonon, phonon Boltzmann transport with three-phonon scattering and randomly sampled four-phonon processes, after a fit of force constants to given forces (12 atoms, 770 three-phonon q-points): 5.2 min on 16 vCPUs (AMD EPYC).", "Together these used 6.0 vCPU-hours."]}}